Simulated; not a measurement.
{"formula": "Sc4MgRh5", "space_group": "P4/mmm", "property": "surface energy and work function", "of": {"face": "(1 0 1)", "termination": "ScRh, with ScRh at 0.63 Å and MgRh at 1.25 Å beneath it as cut"}, "method": {"name": "r²SCAN on a slab", "program": "dft", "known_error": "In our r²SCAN tests, work functions were 0.2 eV too low on average and up to 0.7 (37 faces of 16 crystals), and five elements' mean surface energies within 21% of measurement; compounds' are untested."}, "notes": ["The surface stress is rough: in our test on one face of a metal, it went from 0.8 to 1.9 N/m with the mesh and the thickness.", "The cut breaks 31.0 Sc–Rh (2.72 to 2.80 Å), 11.6 Rh–Rh (3.11 to 3.19 Å), 9.7 Sc–Sc (3.19 to 3.24 Å), 7.7 Mg–Rh (2.74 Å) and 1.9 Mg–Mg (3.19 Å) bonds per nm², for the two new faces together.", "The slab is bare and stoichiometric. A learned potential (PET-OMat) chose its cut and starting positions, from which r²SCAN relaxed it. A reconstruction may have been missed, and no other thickness was tried."], "values": {"surface_energy_J_per_m2": 2.23, "work_function_eV": 3.3, "tensile_surface_stress_averaged_over_directions_N_per_m": 0.6, "outer_atoms_move_out_from_slab_middle_A": {"Sc": -0.08, "Rh": -0.28}}, "structure": {"cell": {"a": 3.192, "c": 15.858}, "sites": [["Sc", "2g", 0, 0, 0.1933], ["Sc", "2g", 0, 0, 0.3978], ["Mg", "1a", 0, 0, 0], ["Rh", "1d", 0.5, 0.5, 0.5], ["Rh", "2h", 0.5, 0.5, 0.0981], ["Rh", "2h", 0.5, 0.5, 0.2982]], "relaxed_in": "r²SCAN", "starting_structure": "a calculated one from the Open Quantum Materials Database", "slab": {"atoms": 40, "thickness_A": 12.5, "surface_cell": {"a": 3.19, "b": 16.18, "gamma": 90.0}}}, "ground_state": {"method": "r²SCAN", "program": "dft", "energy_above_hull_meV_per_atom": 9, "magnetic_order": "none"}, "run_times": {"this_property": ["The learned potential PET-OMat, first guess at the structure, which DFT may not use (10 atoms): 8 s on 4 vCPUs (AMD EPYC).", "The learned potential PET-OMat, screening and relaxations of candidate slabs, 4 runs (at most 112 atoms): from 25 s (1 face) to 2.0 min (15 faces) on 16 vCPUs, summing to 3.4 min.", "r²SCAN relaxation in a fixed cell, 3 runs (cell with vacuum): from 23 s (10 atoms, 144 k-points, 4 steps) to 2.7 min (40 atoms, 36 k-points, 5 steps) on 16 vCPUs (Intel Xeon), summing to 5.6 min.", "r²SCAN single point (10 atoms, 289 k-points, cell with vacuum): 37 s on 4 vCPUs (Intel Xeon).", "r²SCAN single point, 5 runs: from 16 s (10 atoms, 1,428 k-points) to 1.9 min (40 atoms, 68 k-points, cell with vacuum) on 16 vCPUs (Intel Xeon), summing to 3.9 min.", "Together these used 3.5 vCPU-hours.", "These runs were for 3 cuts of its faces together."]}}